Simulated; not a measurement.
{"formula": "HfRu2Zn", "space_group": "P4/mmm", "property": "plasma frequency and Fermi velocity", "method": {"name": "r²SCAN", "program": "The DFT code and BoltzTraP2 26.3.1", "known_error": "In our tests on 28 metals, its plasma frequencies missed the measured ones by 13% in the median and were mostly too high, most of all in the magnets Fe and FeSn, at 1.7 and 2.6 times the measured."}, "notes": ["BoltzTraP2 interpolated the bands from 308 irreducible k-points. The sums over the Fermi surface are at 300 K, without spin–orbit coupling. The plasma frequency is Drude's, unscreened. All electrons are taken to have one mean free path λ, which isn't calculated. Correlations that make electrons heavier are left out.", "These are the figures of the magnetic order that is given, and can change much with that order.", "The remaining notes are on the crystal's structure and ground state.", "The magnetic orders were compared without spin–orbit coupling, which is strong on Ru, and can change which is lowest."], "caution": "The crystal's structure or ground state is in some doubt; see the notes after the results.", "values": {"plasma_frequency_eV": 5.23, "rms_fermi_velocity_1e5_m_per_s": 4.49, "resistivity_times_mean_free_path_1e-16_ohm_m2": 8.89, "lowest_plasma_frequency_eV": 5.07, "highest_plasma_frequency_eV": 5.53, "resistivity_times_mean_free_path_along_best_axis_1e-16_ohm_m2": 8.71, "resistivity_times_mean_free_path_along_worst_axis_1e-16_ohm_m2": 8.99, "spin_polarisation_of_current_percent": 7}, "structure": {"cell": {"a": 4.315, "c": 3.236}, "sites": [["Hf", "1a", 0, 0, 0], ["Ru", "2e", 0, 0.5, 0.5], ["Zn", "1c", 0.5, 0.5, 0]], "relaxed_in": "r²SCAN", "starting_structure": "a calculated one from the Alexandria database"}, "ground_state": {"method": "r²SCAN", "program": "dft", "energy_above_hull_meV_per_atom": 96, "magnetic_order": "ferromagnetic"}, "notes_on_the_results": {"notes": ["The plasma frequency is 5.07 eV in the ab plane and 5.53 along c, with a root mean square of 5.23.", "The resistivity times λ is 8.99 × 10⁻¹⁶ Ω m² in the ab plane and 8.71 along c, with a harmonic mean of 8.89.", "The mean plasma frequency is 3.82 eV for the majority spin and 3.57 eV for the minority spin, which add in squares. In these sums the two spins have 0.24 and 0.54 states per eV and atom, with root-mean-square velocities of 5.88 and 3.69 × 10⁵ m/s. With one relaxation time, the current's spin polarisation is 7%, in favour of the majority spin.", "The remaining notes are on the crystal's structure and ground state.", "DFT often gives a metal weak moments that the real one lacks, so this one's may not be real."]}, "run_times": {"this_property": ["r²SCAN single point with band energies, 3 runs (4 atoms, 3,388 k-points, spin-polarised): from 15 s (bands at 125 k-points) to 22 s (bands at 320 k-points) on 16 vCPUs (Intel Xeon), summing to 55 s.", "BoltzTraP2, band interpolation and Boltzmann transport, 2 runs (4 atoms, 10 bands): 12 s (308 irreducible k-points) and 16 s (125 irreducible k-points) on 4 vCPUs (AMD EPYC).", "Together these used 17 vCPU-minutes."]}}